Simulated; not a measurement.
{"formula": "Ca4MgIn", "space_group": "C2/m", "property": "relaxed structure and formation energy", "method": {"name": "r²SCAN", "program": "dft", "known_error": "On alloys and other crystals with few anions or none in our tests, it missed measured formation enthalpies by 0.05 eV per atom and volumes by 1.5% on average. Its competing phases and elements may have used any of our builds. Put on one zero, their energies agreed within 0.13 meV per atom in nine of ten, but about one magnetic run in fifty ended in another state."}, "notes": ["A learned potential took the relaxation's first steps, and DFT finished it. No distortion of lower symmetry was looked for, except any that an order of spins or orbitals brings, so the crystal may be unstable against one.", "The hull is built from a list of measured and predicted phases of these elements, in the same method. Most of those were relaxed by a learned potential and then loosely by DFT, which in a few left the potential's cell as it was.", "The states at the Fermi level are averaged over about 0.1 eV.", "A label such as Ca1 counts that element's sites, in the structure's order.", "The formation energy is relative to fcc Ca, hcp Mg and tetragonal In.", "Our list of phases has no other structure of this formula, so none was compared."], "values": {"formation_energy_eV_per_atom": -0.239, "energy_above_hull_meV_per_atom": 52, "cohesive_energy_eV_per_atom": 2.31, "band_gap_eV": 0.0, "states_at_fermi_level_per_eV_per_atom": 0.69, "unenhanced_sommerfeld_coefficient_mJ_per_K2_per_mol_of_atoms": 1.63, "density_g_per_cm3": 2.44, "volume_Å3_per_atom": 34.02, "magnetic_order": "none", "dimensions_of_bonding": 3, "is_polar": false, "nearest_neighbours_Å": {"Ca–In": 3.31, "Ca–Mg": 3.37}, "neighbours": {"Ca1": "2 In at 3.34 Å, 2 Mg at 3.41 Å and 9 Ca at 3.78 to 4.00 Å", "Ca2": "2 In at 3.31 Å, 2 Mg at 3.37 Å and 9 Ca at 3.78 to 4.00 Å", "Mg": "8 Ca (4 at 3.37 and 4 at 3.41 Å)", "In": "8 Ca (4 at 3.31 and 4 at 3.34 Å) [cube]"}, "shortest_distances_of_other_pairs_Å": {"Mg–Mg": 3.87, "In–In": 3.87, "Mg–In": 3.89}, "lowest_mixture_of_other_formulas": [{"formula": "Ca8In3", "space_group": "P-1", "share_of_atoms": 0.611, "formation_energy_eV_per_atom": -0.423, "structure_is_from": "the Materials Project"}, {"formula": "CaMg2", "space_group": "P6_3/mmc", "share_of_atoms": 0.25, "formation_energy_eV_per_atom": -0.131, "structure_is_from": "the Materials Project"}, {"formula": "Ca", "share_of_atoms": 0.139}], "energy_above_that_mixture_meV_per_atom": 52}, "structure": {"cell": {"a": 14.118, "b": 3.874, "c": 7.77, "beta": 106.13}, "sites": [["Ca", "4i", 0.3548, 0, 0.184], ["Ca", "4i", 0.359, 0, 0.6721], ["Mg", "2a", 0, 0, 0], ["In", "2c", 0, 0, 0.5]], "relaxed_in": "r²SCAN", "before_relaxation": {"source": "a calculated one from the Alexandria database", "space_group": "C2/m", "cell": {"a": 13.713, "b": 3.97, "c": 7.786, "beta": 106.57}, "sites": [["Ca", "4i", 0.3544, 0, 0.1841], ["Ca", "4i", 0.3581, 0, 0.6717], ["Mg", "2a", 0, 0, 0], ["In", "2c", 0, 0, 0.5]]}}, "notes_on_the_results": {"notes": ["No lower state came from starting with parallel or opposed spins."]}, "run_times": {"relaxation_and_ground_state": ["The learned potential PET-MAD, first guess at the structure, which DFT may not use (6 atoms): 18 s on 4 vCPUs (AMD EPYC).", "r²SCAN single point, 8 runs (6 atoms): from 6 s (160 k-points, light settings) to 32 s (160 k-points, spin-polarised, light settings) on 4 vCPUs (AMD EPYC), summing to 2.4 min.", "r²SCAN single point, 2 runs (12 atoms, 96 k-points, spin-polarised, light settings): 13 to 18 s each on 16 vCPUs (AMD EPYC).", "r²SCAN relaxation, 3 runs (6 atoms): from 8 s (200 k-points, 4 steps) to 22 s (525 k-points, 6 steps) on 16 vCPUs (AMD EPYC), summing to 39 s.", "r²SCAN single point with band energies (6 atoms, 225 k-points, bands at 333 k-points): 10 s on 16 vCPUs (AMD EPYC).", "Together these used 32 vCPU-minutes."]}}